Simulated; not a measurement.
{"formula": "La3P", "space_group": "Pnma", "property": "relaxed structure and formation energy", "method": {"name": "r²SCAN+rVV10", "program": "dft"}, "notes": ["A learned potential took the relaxation's first steps, and DFT finished it. No distortion of lower symmetry was looked for, except any that an order of spins or orbitals brings, so the crystal may be unstable against one.", "The hull is built from a list of measured and predicted phases of these elements, in the same method. Most of those were relaxed by a learned potential and then loosely by DFT, which in a few left the potential's cell as it was.", "The states at the Fermi level are averaged over about 0.1 eV.", "A label such as La1 counts that element's sites, in the structure's order.", "The formation energy is relative to double hcp La and black P (measured enthalpies usually start from red P or else from white P, which lies higher).", "Our list of phases has no other structure of this formula, so none was compared."], "structure": {"cell": {"a": 7.754, "b": 9.67, "c": 6.25}, "sites": [["La", "4c", 0.032, 0.25, 0.131], ["La", "8d", 0.1886, 0.0433, 0.6208], ["P", "4c", 0.3892, 0.25, 0.9044]], "relaxed_in": "r²SCAN+rVV10", "before_relaxation": {"source": "a calculated one from the Alexandria database", "space_group": "Pnma", "cell": {"a": 7.767, "b": 9.597, "c": 6.385}, "sites": [["La", "4c", 0.0409, 0.25, 0.1391], ["La", "8d", 0.1949, 0.0467, 0.6261], ["P", "4c", 0.392, 0.25, 0.9154]]}}, "values": {"formation_energy_eV_per_atom": -0.884, "energy_above_hull_meV_per_atom": 31, "cohesive_energy_eV_per_atom": 4.94, "band_gap_eV": 0.0, "states_at_fermi_level_per_eV_per_atom": 0.78, "unenhanced_sommerfeld_coefficient_mJ_per_K2_per_mol_of_atoms": 1.84, "density_g_per_cm3": 6.35, "volume_Å3_per_atom": 29.29, "magnetic_order": "none", "dimensions_of_bonding": 3, "is_polar": false, "nearest_neighbours_Å": {"La–P": 3.07}, "neighbours": {"La1": "3 P (2 at 3.11 and 1 at 3.52 Å, the nearest two 138° apart) and 10 La at 3.57 to 3.95 Å", "La2": "3 P (1 at 3.07, 1 at 3.09 and 1 at 3.20 Å) and 9 La at 3.37 to 4.00 Å", "P": "9 La at 3.07 to 3.52 Å"}, "lowest_mixture_of_other_formulas": [{"formula": "La6P5", "space_group": "C2/m", "share_of_atoms": 0.55, "formation_energy_eV_per_atom": -1.663, "structure_is_from": "Alexandria"}, {"formula": "La", "share_of_atoms": 0.45}], "energy_above_that_mixture_meV_per_atom": 31}, "notes_on_the_results": {"notes": ["Through its 3 P, La1 shares edges with 2 La, and corners with 20 La (La–P–La 67 to 141°). Through its 3 P, La2 shares edges with 3 La, and corners with 18 La (La–P–La 65 to 141°).", "No lower state came from starting with parallel or opposed spins."], "on_the_method": {"known_error": "On compounds with a large volume per atom in our tests, it missed measured formation enthalpies by 0.06 eV per atom and volumes by 1.7% on average. Its competing phases and elements may have used any of our builds. Put on one zero, their energies agreed within 0.13 meV per atom in nine of ten, but about one magnetic run in fifty ended in another state."}}, "run_times": {"relaxation_and_ground_state": ["The learned potential PET-MAD, first guess at the structure, which DFT may not use (16 atoms): 16 s on 4 vCPUs (AMD EPYC).", "r²SCAN+rVV10 single point, 2 runs (16 atoms): 21 s (72 k-points, light settings) and 65 s (24 k-points, spin-polarised) on 4 vCPUs (AMD EPYC).", "r²SCAN+rVV10 single point, 16 runs (16 atoms): from 10 s to 70 s (both of those: 72 k-points, spin-polarised, light settings) on 16 vCPUs (AMD EPYC), summing to 7.6 min.", "r²SCAN+rVV10 relaxation (16 atoms, 80 k-points, 7 steps): 21 s on 16 vCPUs (AMD EPYC).", "r²SCAN+rVV10 single point with band energies (16 atoms, 96 k-points, bands at 116 k-points): 24 s on 16 vCPUs (AMD EPYC).", "Together these used 2.3 vCPU-hours."]}}